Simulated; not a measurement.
{"formula": "Tl3PaGe2Te6", "space_group": "C2/m", "property": "spin–orbit splittings at the band edges", "method": {"name": "r²SCAN with spin–orbit coupling", "program": "dft", "known_error": "In our tests on 11 semiconductors with no atom heavier than tellurium, r²SCAN's split-off energies were typically 5% under the measured ones (in Carrier and Wei, arXiv:cond-mat/0403409), while its gaps are usually too narrow, and its spin splittings have had only one test against measurement (Sakano et al., arXiv:1205.3005)."}, "notes": ["The bands, and so the gap, were made self-consistent with spin–orbit coupling, with no atom moved.", "The crystal has an inversion, which with time reversal keeps every level twofold, so no band's spins are split.", "Coordinates of k are in the reciprocal axes of the conventional cell.", "The remaining notes are on the crystal's structure and ground state.", "Few compounds of Pa have been made, so a missing competing phase is likelier than usual.", "Without spin–orbit coupling, a narrow gap in r²SCAN+rVV10 of a compound of Sb, Te, Hg or Tl can be too wide as well as too narrow.", "With spin–orbit coupling a gap in r²SCAN+rVV10 is usually too narrow, so it needn't be nearer the real one than the gap without."], "structure": {"cell": {"a": 7.575, "b": 13.115, "c": 8.267, "beta": 107.74}, "sites": [["Tl", "2a", 0, 0, 0], ["Tl", "4g", 0, 0.3343, 0], ["Pa", "2d", 0, 0.5, 0.5], ["Ge", "4h", 0, 0.1674, 0.5], ["Te", "4i", 0.2368, 0, 0.708], ["Te", "8j", 0.2351, 0.3335, 0.7065]], "relaxed_in": "r²SCAN+rVV10", "starting_structure": "a calculated one from the Alexandria database"}, "values": {"r²SCAN_gap_without_the_coupling_eV": 0.82, "r²SCAN_gap_with_the_coupling_eV": 0.65, "valence_top_at": "zone-boundary point k = (0, 0, 0.5)", "conduction_bottom_at": "near k = (0.33, 1, −0.17)", "valence_spin_splitting_meV": 0, "valence_spin_splitting_coefficient_α_eV_Å": 0, "conduction_spin_splitting_meV": 0, "conduction_spin_splitting_coefficient_α_eV_Å": 0}, "ground_state": {"method": "r²SCAN+rVV10", "program": "dft", "energy_above_hull_meV_per_atom": 12, "magnetic_order": "none"}, "notes_on_the_results": {"notes": ["Without the coupling, neither edge is a threefold level that lies clear of the other bands, so no split-off energy is given."]}, "run_times": {"this_property": ["r²SCAN single point, 2 runs (12 atoms): 20 s (3×3×3 k-mesh) and 54 s (100 k-points) on 4 vCPUs (Intel Xeon).", "r²SCAN single point with band energies, 2 runs (12 atoms, 63 k-points): 16 s (bands at 39 k-points) and 24 s (bands at 119 k-points) on 16 vCPUs (Intel Xeon).", "r²SCAN+SOC single point with band energies (12 atoms, 36 k-points, with a search for the band edges over many further k-points): 16 s on 16 vCPUs (AMD EPYC).", "Together these used 20 vCPU-minutes."]}}